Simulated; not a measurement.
{"formula": "Ge3F8", "space_group": "P2_1/c", "property": "point defect", "of": {"defect": "F vacancy", "site": ["F", "4e", 0.3317, 0.1867, 0.0375]}, "method": {"name": "HSE06 supercell at one k-point, with the atoms held where r²SCAN+rVV10 left them after a search in PBEsol, and corrected for its size", "program": "VASP 6.6.1, with our DFT code for the band gap and the permittivities, and pydefect 0.10.1 for the correction", "known_error": "Seven anion vacancies' levels were 0.5 eV from measured ones on average."}, "notes": ["The remaining notes are on the crystal's structure and ground state.", "The gap of a halide in r²SCAN+rVV10 is typically 25 to 35% too narrow, by our tests."], "caution": "Some of these results are doubtful; see the notes after them.", "structure": {"cell": {"a": 4.86, "b": 5.038, "c": 12.606, "beta": 111.89}, "sites": [["Ge", "2a", 0, 0, 0], ["Ge", "4e", 0.3748, 0.0926, 0.3317], ["F", "4e", 0.0159, 0.5602, 0.3623], ["F", "4e", 0.219, 0.6952, 0.0584], ["F", "4e", 0.3317, 0.1867, 0.0375], ["F", "4e", 0.4127, 0.0799, 0.752]], "relaxed_in": "r²SCAN+rVV10", "starting_structure": "a calculated one from the Materials Project"}, "values": {"host_band_gap_eV": 5.88, "stable_charges": [1, -1], "transition_levels": [{"charges": "+1/-1", "above_valence_band_eV": 2.91, "below_conduction_band_eV": 2.96}]}, "ground_state": {"method": "r²SCAN+rVV10", "program": "our DFT code", "energy_above_hull_meV_per_atom": 0, "magnetic_order": "none"}, "notes_on_the_results": {"notes": ["Charges from +3 to −1 were calculated, in a supercell of 88 atoms whose images lie 10.1 Å apart. There, at one mean-value k-point, away from Γ, VASP relaxed ten defect structures with PBEsol, and then, with r²SCAN+rVV10, the best at each charge that the defect held. A relaxation stops, often at its first step in the second functional, once it is predicted to gain under 4 meV more in the first or 8 meV in the second, and that gain is counted. One that runs out of steps may have up to 50 meV left. The size correction (after Kumagai and Oba) uses a static permittivity of 6 to 34 by axis. Of three sites it is on the one that is lowest at a charge of +1, by 0.14 and 0.20 eV in PBEsol. Its other charges were started only there, and on another site its levels may differ. Of the four sites that F has, only three were calculated.", "VASP then ran HSE06 on three of the defect's structures and on the perfect cell, with the atoms held. Those are the states that were stable in r²SCAN or might become so, and the hybrid hasn't tested any other charge. The valence-band top is the perfect cell's highest level, moved by r²SCAN's step from its k-point to the true top, and the gap of 5.9 eV is HSE06's by our DFT code.", "As the Fermi level rises through the gap, the defect's charge goes from +1 to −1. (+1/−1) lies 2.91 eV above the valence-band top and 2.96 eV below the conduction-band bottom. It takes more than one electron at once (negative U), and there the charge 0 lies 0.56 eV higher.", "Counting from the valence-band top, the study from r²SCAN+rVV10's energies, in the same gap, has (+1/−1) at 2.79 eV.", "At a charge of +1, its nearest Ge (at first 1.77 Å away) moves about 0.35 Å outwards. At a charge of −1, its nearest Ge (at first 1.77 Å away) moves about 0.25 Å inwards.", "HSE06 often makes so wide a gap too narrow, by a few tenths of an eV or, in the widest, by over 2 eV, so levels may lie further from one edge or both than is given, and one just inside the true gap may be missed."]}, "run_times": {"this_property": ["Our DFT code, r²SCAN single point (22 atoms, 32 k-points): 11 s on 4 vCPUs (AMD EPYC).", "Our DFT code, r²SCAN single point (22 atoms, 128 k-points): 10 s on 16 vCPUs (AMD EPYC).", "Our DFT code, r²SCAN single point with band energies, 3 runs (22 atoms, 32 k-points): from 8 s (bands at 27 k-points) to 13 s (bands at 91 k-points) on 16 vCPUs (AMD EPYC), summing to 31 s.", "Our DFT code, HSE06 single point with band energies (22 atoms, 18 k-points, bands at 3 k-points): 80 s on 16 vCPUs (AMD EPYC).", "Our DFT code, r²SCAN single point with band energies (22 atoms, 64 k-points, bands at 4 k-points): 3 s on one H100 GPU.", "Our DFT code, r²SCAN DFPT Γ-point phonons, permittivity and Born charges with their ground state (22 atoms, 32 k-points, further k-points of its own for the field's response): 2.0 min on 16 vCPUs (Intel Xeon).", "pydefect, finite-size charge corrections, 11 runs: 2 s each on 4 vCPUs (Intel Xeon), summing to 22 s.", "Its runs, timed or not, include those on the perfect crystal, and the semilocal search for the defect's structures."]}}